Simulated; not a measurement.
{"formula": "La2O3", "space_group": "P-3m1", "property": "a dopant's or impurity's charge states, levels and formation energy", "of": {"defect": "interstitial Pd"}, "series": ["Guests between the atoms in La2O3 (P-3m1)", "Pd between the atoms in different crystals"], "results": {"r²SCAN": {"method": {"name": "r²SCAN supercell at one k-point, searched from several starting structures in PBEsol, corrected for its size, and set against HSE06's band edges, with the energies of the states that are stable or nearly so from a larger supercell of 120 atoms", "program": "VASP 6.6.1 for the supercells and the alignment of the band edges, and our DFT code for the host's permittivities, gap in HSE06 and competing phases, with our own scripts for the search, the relaxations and the size correction", "known_error": "As it's run here, against 10 measured levels of interstitials (all in Si or Ge), this method was 0.08 eV off on average, or 7% of the gap (18% at worst), where guessing mid-gap is 27% off. Any that it didn't find in the gap (2) count as at its edge. That passed our mark. As it's run here, against 33 measured levels of 4d and 5d metals on a site (21 in Si or Ge), this method was 0.18 eV off on average, or 14% of the gap (35% at worst), and mostly too high, where guessing mid-gap is 26% off. Any that it didn't find in the gap (5) count as at its edge. That passed our mark. The tests of the method as it's run here weren't blind: the calculation, and our rules for which values count, were refined after results on those cases had been seen, though nothing was fitted to them. Formation energies were checked only for 8 interstitial 3d metals in Si, and were 0.43 eV (16%) from measured ones on average, and mostly too low.", "formation_energies": "They are VASP's, all lowered by 0.06 eV, which is our DFT code's difference from it on single points at a charge of +1, each with its own elements. That is because VASP's PAW files here are lighter."}, "values": {"host_band_gap_in_HSE06_eV": 5.28, "stable_charges": [4, 3, 2, 1, 0, -2], "further_charges_may_be_stable": true, "transition_levels": [{"charges": "+4/+3", "above_valence_band_eV": 1.13, "below_conduction_band_eV": 4.15}, {"charges": "+3/+2", "above_valence_band_eV": 1.2, "below_conduction_band_eV": 4.08}, {"charges": "+2/+1", "above_valence_band_eV": 2.15, "below_conduction_band_eV": 3.14}, {"charges": "+1/0", "above_valence_band_eV": 2.67, "below_conduction_band_eV": 2.61}, {"charges": "0/-2", "above_valence_band_eV": 4.1, "below_conduction_band_eV": 1.18}], "formation_energy_with_fermi_level_at_valence_band_top_eV": {"+4": -3.62, "+3": -2.48, "+2": -1.28, "+1": 0.86, "0": 3.54, "-1": 7.86, "-2": 11.74}, "formation_energy_with_fermi_level_in_mid_gap_eV": 3.51, "growth_for_these_energies": {"favours_the_defect": "most", "chemical_potentials_from_elements_at_0_K_eV": {"Pd": 0.0}, "in_equilibrium_with": ["elemental Pd"]}, "unpaired_electrons": {"+4": 0, "+3": 1, "+2": 0, "+1": 1, "0": 0, "-2": 0}, "capture_of_a_carrier": {"charge_before": 0, "captures": "hole", "zero_phonon_line_eV": 2.67, "relaxation_energy_eV": 1.59, "mean_phonon_energy_meV": null, "huang_rhys_factor": null, "classical_barrier_to_nonradiative_capture_eV": null, "emission_peak_if_radiative_eV": 1.09, "emission_width_at_300_K_eV": null}}, "bader_charges": {"method": "Bader's partition of r²SCAN's density in our DFT code, on VASP's structures and spins, in units of e. They are usually much smaller than formal charges.", "by_the_cell's_charge": {"+4": {"guest": 1.25, "nearest_neighbours": [{"element": "O", "count": 6, "mean_charge": -1.16, "in_the_perfect_crystal": -1.37}]}, "+3": {"guest": 0.98, "nearest_neighbours": [{"element": "O", "count": 6, "mean_charge": -1.21, "in_the_perfect_crystal": -1.37}]}, "+2": {"guest": 0.74, "nearest_neighbours": [{"element": "O", "count": 4, "mean_charge": -1.23, "in_the_perfect_crystal": -1.37}]}, "+1": {"guest": 0.45, "nearest_neighbours": [{"element": "O", "count": 6, "mean_charge": -1.31, "in_the_perfect_crystal": -1.37}]}, "0": {"guest": -0.01, "nearest_neighbours": [{"element": "O", "count": 2, "mean_charge": -1.29, "in_the_perfect_crystal": -1.37}]}, "−2": {"guest": -0.79, "nearest_neighbours": [{"element": "La", "count": 4, "mean_charge": 1.94, "in_the_perfect_crystal": 2.09}, {"element": "O", "count": 6, "mean_charge": -1.36, "in_the_perfect_crystal": -1.37}]}}}, "second_code": {"method": "Our DFT code repeated the stable states in r²SCAN as single points on VASP's structures and spins, with its own PAW files and its own energies of the elements. It then searched each for a lower electronic state, with the spin free and the atoms held. The structures, the band edges, any change in a larger supercell and any hydrogen-like estimate are taken from the first calculation, so those aren't checked.", "levels_above_valence_band": {"(+4/+3)": {"VASP_eV": 1.13, "dft_eV": 1.18, "difference_as_percent_of_the_gap": 0.9}, "(+3/+2)": {"VASP_eV": 1.2, "dft_eV": 1.22, "difference_as_percent_of_the_gap": 0.4}, "(+2/+1)": {"VASP_eV": 2.15, "dft_eV": 2.13, "difference_as_percent_of_the_gap": -0.3}, "(+1/0)": {"VASP_eV": 2.67, "dft_eV": 2.7, "difference_as_percent_of_the_gap": 0.5}, "(0/−2)": {"VASP_eV": 4.1, "dft_eV": 4.1, "difference_as_percent_of_the_gap": -0.1}}, "formation_energy_from_the_elements_in_mid_gap": {"VASP_eV": 3.57, "dft_eV": 3.51, "difference_as_percent": -1.7}, "search_by_charge": {"+4": "It found no state more than 0.05 eV lower.", "+3": "It found no state more than 0.05 eV lower.", "+2": "It found no state more than 0.05 eV lower.", "+1": "It found no state more than 0.05 eV lower.", "0": "It found no state more than 0.05 eV lower.", "−2": "It found no state more than 0.05 eV lower."}}, "g0w0": {"method": "Our DFT code ran G₀W₀ from r²SCAN, without spin–orbit coupling, on the host's own cell, with a k-mesh of 5×5×4, and on the defect's closed shells, with the supercell's 60 sites and one k-point. A closed shell's quasiparticle gives the level with the atoms held, and our own code corrects that for the cell's size, taking its charge as a point. VASP's energy of the relaxation that follows is added where an electron leaves, and subtracted where one arrives. A level that takes several electrons at once is the mean of its steps. These levels weren't converged in the cell's size or checked against measurements, and a d or f level can depend strongly on the functional from which G₀W₀ starts.", "host's_gap_eV": 5.56, "levels": {"(+4/+3)": {"r²SCAN's_level_as_percent_of_HSE06's_gap": 21, "G₀W₀'s_level_above_its_valence_band_eV": 1.07, "as_percent_of_its_gap": 19, "steps": [{"from_charge": 4, "to_charge": 3, "G₀W₀'s_level_with_the_atoms_held_eV": 2.32, "r²SCAN's_relaxation_energy_eV": 1.38, "change_in_a_larger_supercell_eV": 0.12}]}, "(+3/+2)": {"r²SCAN's_level_as_percent_of_HSE06's_gap": 23, "G₀W₀'s_level_above_its_valence_band_eV": 0.95, "as_percent_of_its_gap": 17, "steps": [{"from_charge": 2, "to_charge": 3, "G₀W₀'s_level_with_the_atoms_held_eV": 0.07, "r²SCAN's_relaxation_energy_eV": 0.89, "change_in_a_larger_supercell_eV": -0.01}]}, "(+2/+1)": {"r²SCAN's_level_as_percent_of_HSE06's_gap": 41, "G₀W₀'s_level_above_its_valence_band_eV": 2.06, "as_percent_of_its_gap": 37, "steps": [{"from_charge": 2, "to_charge": 1, "G₀W₀'s_level_with_the_atoms_held_eV": 3.4, "r²SCAN's_relaxation_energy_eV": 1.46, "change_in_a_larger_supercell_eV": 0.12}]}, "(+1/0)": {"r²SCAN's_level_as_percent_of_HSE06's_gap": 51, "G₀W₀'s_level_above_its_valence_band_eV": 2.61, "as_percent_of_its_gap": 47, "steps": [{"from_charge": 0, "to_charge": 1, "G₀W₀'s_level_with_the_atoms_held_eV": 0.93, "r²SCAN's_relaxation_energy_eV": 1.58, "change_in_a_larger_supercell_eV": 0.09}]}, "(0/−2)": {"r²SCAN's_level_as_percent_of_HSE06's_gap": 78, "G₀W₀'s_level_above_its_valence_band_eV": 4.27, "as_percent_of_its_gap": 77, "steps": [{"from_charge": 0, "to_charge": -1, "G₀W₀'s_level_with_the_atoms_held_eV": 5.41, "r²SCAN's_relaxation_energy_eV": 0.83, "change_in_a_larger_supercell_eV": 0.01}, {"from_charge": -2, "to_charge": -1, "G₀W₀'s_level_with_the_atoms_held_eV": 3.17, "r²SCAN's_relaxation_energy_eV": 0.79, "change_in_a_larger_supercell_eV": -0.02}]}}}}, "HSE06": {"method": {"name": "HSE06 supercell at one k-point, with the atoms relaxed from where r²SCAN left them after a search in PBEsol, and corrected for its size, with r²SCAN's changes of energy in a larger supercell of 120 atoms", "program": "Our DFT code, after the semilocal runs in VASP 6.6.1, with our own scripts for the search, the relaxations and the size correction", "known_error": "As it's run here, against 9 measured levels of interstitials (all in Si or Ge), this method was 0.13 eV off on average, or 12% of the gap (28% at worst), where guessing mid-gap is 26% off. Any that it didn't find in the gap (2) count as at its edge. That missed our pass mark, since it lacked over a fifth of the levels. It gave no value for 1 more. As it's run here, against 33 measured levels of 4d and 5d metals on a site (21 in Si or Ge), this method was 0.12 eV off on average, or 10% of the gap (32% at worst), and mostly too high, where guessing mid-gap is 26% off. Any that it didn't find in the gap (6) count as at its edge. That passed our mark. The tests of the method as it's run here weren't blind: the calculation, and our rules for which values count, were refined after results on those cases had been seen, though nothing was fitted to them."}, "values": {"host_band_gap_eV": 5.23, "stable_charges": [4, 2, 1, 0, -2], "further_charges_may_be_stable": true, "transition_levels": [{"charges": "+4/+2", "above_valence_band_eV": 0.98, "below_conduction_band_eV": 4.25}, {"charges": "+2/+1", "above_valence_band_eV": 2.1, "below_conduction_band_eV": 3.13}, {"charges": "+1/0", "above_valence_band_eV": 2.57, "below_conduction_band_eV": 2.66}, {"charges": "0/-2", "above_valence_band_eV": 4.14, "below_conduction_band_eV": 1.1}], "capture_of_a_carrier": {"charge_before": 1, "captures": "electron", "zero_phonon_line_eV": 2.66, "relaxation_energy_eV": 1.4, "mean_phonon_energy_meV": null, "huang_rhys_factor": null, "classical_barrier_to_nonradiative_capture_eV": null, "emission_peak_if_radiative_eV": 1.26, "emission_width_at_300_K_eV": null}}}, "DD-RSH-CAM": {"method": {"name": "DD-RSH-CAM supercell at one k-point, with the atoms relaxed from where r²SCAN left them after a search in PBEsol, and corrected for its size, with r²SCAN's changes of energy in a larger supercell of 120 atoms", "program": "Our DFT code, after the semilocal runs in VASP 6.6.1, with our own scripts for the search, the relaxations and the size correction", "known_error": "As it's run here, against 9 measured levels of interstitials (all in Si or Ge), this method was 0.23 eV off on average, or 20% of the gap (54% at worst), and mostly too high, where guessing mid-gap is 26% off. Any that it didn't find in the gap (2) count as at its edge. That missed our pass mark, since it lacked over a fifth of the levels. It gave no value for 1 more. As it's run here, against 31 measured levels of 4d and 5d metals on a site (21 in Si or Ge), this method was 0.17 eV off on average, or 13% of the gap (32% at worst), and mostly too high, where guessing mid-gap is 25% off. Any that it didn't find in the gap (6) count as at its edge. That passed our mark. It gave no value for 2 more. The tests of the method as it's run here weren't blind: the calculation, and our rules for which values count, were refined after results on those cases had been seen, though nothing was fitted to them."}, "values": {"host_band_gap_eV": 6.23, "stable_charges": [4, 2, 1, 0, -2], "further_charges_may_be_stable": true, "transition_levels": [{"charges": "+4/+2", "above_valence_band_eV": 1.48, "below_conduction_band_eV": 4.75}, {"charges": "+2/+1", "above_valence_band_eV": 2.63, "below_conduction_band_eV": 3.6}, {"charges": "+1/0", "above_valence_band_eV": 3.34, "below_conduction_band_eV": 2.89}, {"charges": "0/-2", "above_valence_band_eV": 4.85, "below_conduction_band_eV": 1.38}], "capture_of_a_carrier": {"charge_before": 0, "captures": "hole", "zero_phonon_line_eV": 3.34, "relaxation_energy_eV": 1.68, "mean_phonon_energy_meV": null, "huang_rhys_factor": null, "classical_barrier_to_nonradiative_capture_eV": null, "emission_peak_if_radiative_eV": 1.66, "emission_width_at_300_K_eV": 0.74}}}}, "agreement": "The functionals r²SCAN, HSE06 and DD-RSH-CAM agree that this defect can turn positive (a donor level) or negative (an acceptor level), but not on its charges: in r²SCAN it is stable at a charge of +4, +3, +2, +1, 0 and −2; in HSE06 and DD-RSH-CAM at +4, +2, +1, 0 and −2. A level counts here however deep it is, and needn't dope the crystal. Further charges may be stable in each. Of the levels that can be compared, (+1/0) differs most: r²SCAN, HSE06 and DD-RSH-CAM put it 51%, 49% and 54% of the way up their gaps, and differ by 5% of the gap. These results aren't independent: the hybrids start from r²SCAN's structures and spins, or from each other's, and try no other charge, and r²SCAN takes HSE06's band edges.", "formation_energy_from_the_elements_in_mid_gap": {"about": "The guest comes from its element at 0 K, and any atom that it replaces returns to its own, so no compound limits their chemical potentials. The Fermi level is in the middle of HSE06's gap, and each method has its own lowest charge there. The elements have r²SCAN's structures and magnetic orders in each method, but for weak moments and moves worth under 0.05 eV, and any change that r²SCAN found in a larger supercell is added in each. Unless it's noted otherwise, the r²SCAN and rev-vdW-DF2 values are VASP's, shifted by our DFT code's difference from it on single points in r²SCAN. The HSE06 value comes from the same code and supercells as its levels, with no dispersion forces. The rev-vdW-DF2 value comes from single points in VASP on r²SCAN's structures and spins, at each charge within 0.5 eV of the lowest in r²SCAN. HSE06's and rev-vdW-DF2's formation energies haven't been checked against measurements. The charge in mid-gap is +1 in r²SCAN, 0 in HSE06, 0 in rev-vdW-DF2. HSE06's value rests on elemental Pd, and a hybrid is poorly suited to a metal with partly filled d bands.", "r²SCAN": {"program": "VASP, shifted towards our DFT code", "charge": 1, "energy_eV": 3.51}, "HSE06": {"program": "our DFT code", "charge": 0, "energy_eV": 3.25, "by_charge_with_fermi_level_at_valence_band_top_eV": {"+4": -3.39, "+2": -1.42, "+1": 0.68, "0": 3.25, "−2": 11.52}}, "rev-vdW-DF2": {"program": "VASP, shifted towards our DFT code", "charge": 0, "energy_eV": 3.47}, "agreement": {"on_the_sign": "they agree", "spread_eV": 0.26, "spread_as_percent_of_the_mean_size": 8}}, "explaining_quantities": {"about": "These are for the first supercell, and the charges that came out stable, except those whose energy is only an estimate. Each functional relaxes from the last one's structure, and stops once it's predicted to gain under 8 meV more (16 in r²SCAN, after its first step), so distances may be a few hundredths of an Å off its own minimum, or still the last one's. One k-point can split bonds that should be equal, by as much as 6% for a soft centre in a narrow gap, and so a splitting of that size doesn't show a real distortion. A guest's move off its site may be false too. Orbitals are Kohn–Sham ones at the supercell's one k-point, which misses the band edges, and count from that functional's own valence-band top with no correction for the cell's charge, so they aren't transition levels. The nearest atoms needn't all be bonded.", "host_band_edges_on_r²SCAN's_structure_with_the_mean_potentials_aligned": {"r²SCAN": {"valence_band_top_eV": 0.0, "conduction_band_bottom_eV": 4.24}, "HSE06": {"valence_band_top_eV": -0.69, "conduction_band_bottom_eV": 4.59}}, "host_static_permittivity_in_r²SCAN_principal_values": [26.0, 26.0, 26.7], "r²SCAN": {"moments_and_shares": "within VASP's atomic spheres", "by_charge": {"+4": {"nearest_atoms_Å": {"O": [2.09, 2.09, 2.09, 2.09, 2.09, 2.09]}, "largest_move_of_a_host_atom_Å": 0.39, "the_cell's_moment_μB": 0, "highest_filled_orbital": {"eV": -0.12, "percent_on_the_guest": 0}, "lowest_empty_orbital": {"eV": 1.44, "percent_on_the_guest": 48}}, "+3": {"nearest_atoms_Å": {"O": [2.11, 2.11, 2.11, 2.11, 2.39, 2.39]}, "largest_move_of_a_host_atom_Å": 0.35, "the_cell's_moment_μB": 1, "moment_on_the_guest_μB": 0.47, "highest_filled_orbital": {"eV": 0.27, "percent_on_the_guest": 39}, "lowest_empty_orbital": {"eV": 1.31, "percent_on_the_guest": 50}}, "+2": {"nearest_atoms_Å": {"O": [2.06, 2.06, 2.12, 2.13]}, "largest_move_of_a_host_atom_Å": 1.05, "the_cell's_moment_μB": 0, "highest_filled_orbital": {"eV": 0.37, "percent_on_the_guest": 40}, "lowest_empty_orbital": {"eV": 2.23, "percent_on_the_guest": 56}}, "+1": {"nearest_atoms_Å": {"O": [2.29, 2.29, 2.31, 2.32, 2.58, 2.61]}, "largest_move_of_a_host_atom_Å": 0.21, "the_cell's_moment_μB": 1, "moment_on_the_guest_μB": 0.65, "highest_filled_orbital": {"eV": 1.19, "percent_on_the_guest": 60}, "lowest_empty_orbital": {"eV": 2.38, "percent_on_the_guest": 67}}, "0": {"nearest_atoms_Å": {"O": [2.09, 2.09], "La": [2.6, 2.61]}, "largest_move_of_a_host_atom_Å": 0.93, "the_cell's_moment_μB": 0, "highest_filled_orbital": {"eV": 0.99, "percent_on_the_guest": 63}, "lowest_empty_orbital": {"eV": 4.1, "percent_on_the_guest": 8}}, "-2": {"nearest_atoms_Å": {"O": [2.63, 2.73, 2.83, 2.84, 3.09, 3.18], "La": [2.66, 2.66, 2.86, 2.89, 3.26, 3.27]}, "largest_move_of_a_host_atom_Å": 1.3, "the_cell's_moment_μB": 0, "highest_filled_orbital": {"eV": 2.7, "percent_on_the_guest": 41}, "lowest_empty_orbital": {"eV": 4.24, "percent_on_the_guest": 6}}}}, "HSE06": {"moments_and_shares": "Hirshfeld's and Voronoi's, in our DFT code", "by_charge": {"+4": {"nearest_atoms_Å": {"O": [2.06, 2.06, 2.06, 2.06, 2.06, 2.06]}, "largest_move_of_a_host_atom_Å": 0.43, "the_cell's_moment_μB": 0, "highest_filled_orbital": {"eV": -0.1, "percent_on_the_guest": 0}, "lowest_empty_orbital": {"eV": 2.81, "percent_on_the_guest": 42}}, "+2": {"nearest_atoms_Å": {"O": [2.04, 2.05, 2.12, 2.12]}, "largest_move_of_a_host_atom_Å": 1.05, "the_cell's_moment_μB": 0, "highest_filled_orbital": {"eV": 0.26, "percent_on_the_guest": 26}, "lowest_empty_orbital": {"eV": 3.58, "percent_on_the_guest": 50}}, "+1": {"nearest_atoms_Å": {"O": [2.29, 2.29, 2.31, 2.31, 2.57, 2.59]}, "largest_move_of_a_host_atom_Å": 0.2, "the_cell's_moment_μB": 1, "moment_on_the_guest_μB": 0.67, "highest_filled_orbital": {"eV": 0.99, "percent_on_the_guest": 47}, "lowest_empty_orbital": {"eV": 3.78, "percent_on_the_guest": 64}}, "0": {"nearest_atoms_Å": {"O": [2.09, 2.09], "La": [2.6, 2.61]}, "largest_move_of_a_host_atom_Å": 0.93, "the_cell's_moment_μB": 0, "highest_filled_orbital": {"eV": 1.11, "percent_on_the_guest": 57}, "lowest_empty_orbital": {"eV": 5.07, "percent_on_the_guest": 11}}, "-2": {"nearest_atoms_Å": {"O": [2.63, 2.74, 2.83, 2.85, 3.09, 3.18], "La": [2.66, 2.66, 2.85, 2.89, 3.23, 3.25]}, "largest_move_of_a_host_atom_Å": 1.3, "the_cell's_moment_μB": 0, "highest_filled_orbital": {"eV": 3.16, "percent_on_the_guest": 38}, "lowest_empty_orbital": {"eV": 5.19, "percent_on_the_guest": 11}}}}, "DD-RSH-CAM": {"moments_and_shares": "Hirshfeld's and Voronoi's, in our DFT code", "by_charge": {"+4": {"nearest_atoms_Å": {"O": [2.04, 2.04, 2.04, 2.04, 2.04, 2.04]}, "largest_move_of_a_host_atom_Å": 0.45, "the_cell's_moment_μB": 0, "highest_filled_orbital": {"eV": -0.11, "percent_on_the_guest": 0}, "lowest_empty_orbital": {"eV": 4.18, "percent_on_the_guest": 43}}, "+2": {"nearest_atoms_Å": {"O": [2.02, 2.03, 2.1, 2.1]}, "largest_move_of_a_host_atom_Å": 1.07, "the_cell's_moment_μB": 0, "highest_filled_orbital": {"eV": 0.15, "percent_on_the_guest": 20}, "lowest_empty_orbital": {"eV": 5.12, "percent_on_the_guest": 51}}, "+1": {"nearest_atoms_Å": {"O": [2.29, 2.29, 2.31, 2.31, 2.57, 2.58]}, "largest_move_of_a_host_atom_Å": 0.2, "the_cell's_moment_μB": 1, "moment_on_the_guest_μB": 0.73, "highest_filled_orbital": {"eV": 0.87, "percent_on_the_guest": 42}, "lowest_empty_orbital": {"eV": 5.54, "percent_on_the_guest": 67}}, "0": {"nearest_atoms_Å": {"O": [2.09, 2.09], "La": [2.6, 2.61]}, "largest_move_of_a_host_atom_Å": 0.93, "the_cell's_moment_μB": 0, "highest_filled_orbital": {"eV": 1.27, "percent_on_the_guest": 58}, "lowest_empty_orbital": {"eV": 6.12, "percent_on_the_guest": 10}}, "-2": {"nearest_atoms_Å": {"O": [2.63, 2.77, 2.83, 2.87, 3.08, 3.16], "La": [2.67, 2.67, 2.84, 2.88, 3.24, 3.25]}, "largest_move_of_a_host_atom_Å": 1.33, "the_cell's_moment_μB": 0, "highest_filled_orbital": {"eV": 3.57, "percent_on_the_guest": 40}, "lowest_empty_orbital": {"eV": 6.18, "percent_on_the_guest": 12}}}}}, "structure": {"host": {"relaxed_in": "r²SCAN", "relaxed_by": "our DFT code", "cell": {"a": 3.935, "c": 6.127}, "sites": [["La", "2d", "1/3", "2/3", 0.2462], ["O", "1a", 0, 0, 0], ["O", "2d", "1/3", "2/3", 0.6461]], "starting_structure": "a calculated one from the Materials Project"}, "defect_in_r²SCAN": {"supercell_vectors_Å": [[7.871, 0.0, -6.127], [-3.935, 6.816, -6.127], [3.935, 6.816, 6.127]], "the_16_nearest_atoms_from_the_guest_by_charge_Å": {"+4": [["O", -1.62, -0.95, 0.91], ["O", 0.01, -1.88, -0.9], ["O", 1.64, -0.94, 0.89], ["O", -1.64, 0.94, -0.89], ["O", 0.0, 1.89, 0.89], ["O", 1.63, 0.95, -0.9], ["La", 0.0, 2.42, -1.88], ["La", -2.09, 1.21, 1.89], ["La", -2.09, -1.2, -1.9], ["La", 2.1, -1.2, -1.9], ["La", 2.09, 1.21, 1.89], ["La", 0.02, -2.42, 1.9], ["O", 0.0, 0.01, -3.38], ["O", 0.02, 0.01, 3.38], ["O", -3.86, -2.24, -0.89], ["O", 0.02, -4.47, 0.89]], "+3": [["O", -0.02, -1.92, -0.86], ["O", 0.02, 1.93, 0.86], ["O", 1.7, -0.94, 0.84], ["O", -1.69, 0.94, -0.84], ["O", -1.88, -1.11, 0.97], ["O", 1.88, 1.11, -0.97], ["La", 2.1, -1.15, -1.8], ["La", -2.1, 1.15, 1.8], ["La", -0.03, -2.39, 1.82], ["La", 0.03, 2.39, -1.82], ["La", -2.13, -1.22, -1.79], ["La", 2.13, 1.22, 1.79], ["O", 0.0, 0.04, -3.32], ["O", 0.0, -0.04, 3.32], ["O", 0.02, -4.48, 0.87], ["O", -0.02, 4.48, -0.87]], "+2": [["O", 0.14, -1.91, -0.76], ["O", 1.7, 0.84, -0.8], ["O", -1.76, -0.92, 0.77], ["O", -0.11, 2.0, 0.73], ["O", -2.21, 1.18, -0.99], ["O", 1.93, -1.07, 1.86], ["La", -0.04, -2.35, 1.76], ["La", 1.98, 1.26, 1.78], ["La", -0.23, 2.36, -1.77], ["La", -2.12, -1.06, -1.79], ["La", -2.22, 1.3, 1.6], ["La", 1.98, -1.17, -2.09], ["O", -0.19, 0.02, -3.27], ["O", -0.3, 0.21, 3.3], ["O", 3.72, -2.15, -0.92], ["O", 3.73, 2.35, 0.79]], "+1": [["O", -1.82, -1.08, 0.87], ["O", 1.81, 1.1, -0.86], ["O", 1.84, -1.09, 0.89], ["O", -1.84, 1.11, -0.88], ["O", 0.03, -2.38, -0.97], ["O", -0.03, 2.41, 0.98], ["La", -2.0, -1.23, -1.68], ["La", 1.99, 1.26, 1.68], ["La", 2.01, -1.22, -1.69], ["La", -2.02, 1.23, 1.68], ["La", -0.01, -2.44, 1.65], ["La", 0.0, 2.46, -1.63], ["O", 0.02, -0.05, -3.24], ["O", -0.03, 0.07, 3.24], ["O", 3.93, -2.24, -0.88], ["O", -3.92, -2.27, -0.89]], "0": [["O", 0.11, 1.06, -1.8], ["O", 0.16, -1.08, 1.78], ["La", 0.25, -1.44, -2.15], ["La", 0.18, 1.38, 2.21], ["O", -1.59, -2.32, -0.87], ["O", -1.7, 2.28, 0.97], ["O", 1.96, 2.27, 0.93], ["O", 2.05, -2.33, -0.89], ["La", -1.88, 2.27, -1.52], ["La", -1.77, -2.36, 1.6], ["La", 2.09, 2.29, -1.52], ["La", 2.19, -2.27, 1.56], ["O", -2.09, -0.21, -3.18], ["O", -2.07, 0.13, 3.25], ["O", -3.64, -1.23, 0.88], ["O", 2.39, -0.21, -3.16]], "-2": [["O", 2.36, 0.62, -0.98], ["La", -1.76, 0.38, 1.96], ["La", 0.37, 1.65, -2.06], ["O", 0.34, 1.66, 2.14], ["O", -1.76, -1.96, 1.02], ["O", -1.74, 0.39, -2.21], ["La", 2.35, 0.5, 1.55], ["La", -1.56, -1.9, -1.53], ["O", 2.43, -1.72, 0.84], ["O", 0.44, -3.03, -0.87], ["La", 2.3, -1.71, -1.56], ["La", 0.41, -2.88, 1.5], ["O", 0.37, -1.04, 3.2], ["O", 0.67, -0.86, -3.25], ["O", 0.35, 3.66, -0.87], ["O", -3.46, 1.39, 0.76]]}}}, "notes": {"on all the methods": ["Charges from +4 to −2 were calculated, in a supercell of 60 atoms whose images lie 10.0 Å apart. There, at one mean-value k-point, away from Γ, VASP relaxed 127 defect structures with PBEsol, and then, with r²SCAN, the best at each charge that the defect held. A relaxation stops, often at its first step in the second functional, once it is predicted to gain under 4 meV more in the first or 8 meV in the second (16 after its first step), and that gain is counted. One that runs out of steps may have up to 50 meV left. The size correction (after Kumagai and Oba) uses a static permittivity of 26 to 27 by axis. Of the structures in PBEsol, 84 began from random places, at charges of +4, +3, +2, +1, 0, −1 and −2. Where PBEsol left other forms near the best there, the lowest few were relaxed in r²SCAN too. Last, eight in PBEsol began from the best structure of a nearby charge. That stage, with its finds carried to nearby charges, lowered the first supercell's own state by 0.07 eV at +2, 0.45 eV at +1, 0.27 eV at 0, 0.29 eV at −1 and 0.72 eV at −2.", "No charge more positive than +4 was calculated, though it may reach one, so a level may be missing, and the formation energy too high.", "Only its likeliest places and some random ones were calculated, so a lower one may have been missed.", "A guest that takes a host atom's site, and leaves that atom between the others, can count as this defect too, but the search often misses such forms. The values aren't compared with those of the two as separate defects, which may cost less.", "Only the nearest neighbours are listed, so longer bonds may be left out.", "Every value leaves out spin–orbit coupling, which in r²SCAN hardly changes the host's gap.", "The host was relaxed with its symmetry kept. On a coarser k-mesh that both codes took, VASP's gap with the supercell's PAW files differs from our DFT code's in HSE06 by +0.012 eV (+0.2%), and in DD-RSH-CAM by +0.013 eV (+0.2%).", "DD-RSH-CAM's share of exact exchange comes from the electronic permittivity in r²SCAN, and wasn't made self-consistent. Fitted to the screening in the random-phase approximation on r²SCAN's bands, its inverse range is 1.44 Å⁻¹.", "The search can still miss a lower structure. In 91 settled defects of a random sample, twelve further random starting structures at each charge that they held lowered the least energy at some Fermi level by over 0.1 eV in 11, in r²SCAN's first supercell. The median of those falls was 0.4 eV (17% of the gap), and the largest 1.9 eV. Counting unstable charges too, 27 of 424 states fell by over 0.1 eV. This record's values include no such further random structures.", "At a charge of +2, +1, 0 and −1, the stage with random starts replaced the search's earlier state, for a gain of under 0.5 eV. That earlier state didn't go on to any larger supercell or hybrid, where it could be the lower. ", "To scale any error here, 0.1 eV is 1.9% of this crystal's gap in HSE06. The tests and other runs of ours that the methods' notes cite mostly used earlier builds of the programs."], "on r²SCAN": ["Aligned by the mean electrostatic potential, HSE06's valence-band top lies 0.69 eV below r²SCAN's, and its conduction-band bottom 0.35 eV above r²SCAN's, whose gap is 4.24 eV with the supercell's settings. Unless it is said below, a deep level stays put while those edges move, so its depth changes by that edge's shift.", "With r²SCAN, VASP also relaxed the states that are stable or nearly so in a larger supercell, of 120 atoms whose images lie 13.6 Å apart, and corrected them likewise. That changed their energies by −0.29 eV at +4, −0.17 eV at +3, −0.18 eV at +2, −0.06 eV at +1, +0.03 eV at 0, +0.04 eV at −1 and +0.02 eV at −2. The results include those changes, while the structures and the relaxation that follows a capture are the first cell's. Any other charge takes the change of the nearest one that was repeated. Counting from the valence-band top, the first cell alone gave (+4/+3) at 1.01 eV; (+3/+2) at 1.21 eV; (+2/+1) at 2.03 eV; (+1/0) at 2.58 eV; (0/−2) at 4.10 eV. A still larger cell might move (+4/+3) and (+2/+1) by up to as much again, either way.", "The level (0/−2) takes more than one electron at once (negative U), and there the charge −1 lies 0.23 eV higher.", "At a charge of +2, it has 4 O at 2.06 to 2.13 Å, and one O atom has moved 1.1 Å off its site. At a charge of +1, with one unpaired electron and 60% of the atoms' spin on one Pd, it has 6 O at 2.29 to 2.61 Å. At a charge of +3, with one unpaired electron and 85% of the atoms' spin on one Pd and two O, it has 6 O at 2.11 to 2.39 Å. At a charge of +4, it has 6 O at 2.09 Å. At a charge of 0, it has 2 O at 2.09 Å, and 2 O atoms have moved 0.9 Å away from it.", "At a charge of 0 the defect can capture a hole from the valence-band top, which frees 2.67 eV. The atoms then rearrange, by 22.4 amu^½ Å in mass-weighted distance, and give 1.59 eV to phonons, so the emission peaks at 1.09 eV. Of that relaxation, 0.35 eV is the correction for the cell's size, mostly for the ions' polarisation beyond it. The motion and its forces are only those within the cell. An atom moves by 1.5 Å or more, even to the nearest copy of the final structure. Any error in HSE06's gap passes into these energies. With the atoms held, the captured hole's level lies near its band as the supercell's own run has that, which needn't be at the edge from which these energies count. So it may be mixed with that band's states, which would weaken the forces, and the phonons' energy, the Huang–Rhys factor and any emission's width aren't settled. One pair of parabolas doesn't describe so long a move, so the phonons' energy, the Huang–Rhys factor and the barrier can't be trusted. This isn't the light of a transition within Pd's own d or f shells, which wasn't calculated. The hole is taken from its band's edge, though by this method it first traps itself in this crystal, by 0.55 eV, which would lower the zero-phonon line by as much. In our tests of an earlier version of this method in GaN, emission peaks were 0.15 to 0.9 eV too low, or 4 to 26% of its gap.", "Where Pd has a partly filled d or f shell, its levels are less sure, since r²SCAN misplaces such a shell. Much of the conduction-band bottom lies on La, whose 4f levels r²SCAN misplaces, so the defect's levels are less sure than usual.", "With the Fermi level less than 0.90 eV above the valence-band top its energy is below zero, so it would form until it had pushed the Fermi level back.", "The size correction reaches 2.1 eV in the first supercell, so the energy at a charge of +4 is less sure. The charge +3 is stable by only 0.03 eV, which is within this method's error, so it may not be stable at all. Its structure at a charge of −2 isn't described here, and may differ by bonds that are broken or made. HSE06 often makes so wide a gap too narrow, by a few tenths of an eV or, in the widest, by over 2 eV, so levels may lie further from one edge or both than is given, and one just inside the true gap may be missed. The edges' error also passes into the formation energies of charged states, and of those with a shallow or localised carrier.", "The chemical potentials rest on energies at 0 K in r²SCAN, by our DFT code, of the elements, the host and any competing phases, each relaxed within its symmetry and searched for lower magnetic states in small cells. Those phases were picked from lists of known and predicted crystals by earlier calculations and learned potentials' estimates, so one may have been missed. Unmeasured cells that seem to be only the host with a little of the guest weren't counted."], "on HSE06": ["Our DFT code then relaxed the perfect cell and seven of the defect's structures in HSE06, on the same lattice. The perfect cell's atoms moved by up to 0.01 Å, which gained 0.01 eV, and the defect's structures were given the same moves beforehand. The valence-band top and the gap of 5.23 eV are HSE06's by our DFT code for the crystal's own cell, whose atoms were relaxed likewise, but on a k-mesh and with its symmetry kept. That narrowed the gap by 0.05 eV.", "At each structure's end our DFT code searched for a lower electronic state, with the net spin free. The atoms were held in that search, so it can miss a state that is lower only once they have moved. For the states that count it found none more than 0.03 eV lower.", "With r²SCAN, VASP also relaxed the states that are stable or nearly so in a larger supercell, of 120 atoms whose images lie 13.6 Å apart, and corrected them likewise. That changed their energies by −0.29 eV at +4, −0.17 eV at +3, −0.18 eV at +2, −0.06 eV at +1, +0.03 eV at 0, +0.04 eV at −1 and +0.02 eV at −2. HSE06 wasn't run in that cell, and its energies at those charges are given the same changes. A still larger cell might move a level by up to as much again, either way. Any other charge takes the change of the nearest one that was repeated.", "As the Fermi level rises through the gap, the defect's charge goes from +4 to +2, then +1, then 0, then −2. (+4/+2) lies 0.98 eV above the valence-band top and 4.25 eV below the conduction-band bottom. It takes more than one electron at once, but there the charge +3 lies 0.09 eV higher, so near that a negative U isn't shown. (+2/+1) lies 2.10 eV above the valence-band top and 3.13 eV below the conduction-band bottom. (+1/0) lies 2.57 eV above the valence-band top and 2.66 eV below the conduction-band bottom. (0/−2) lies 4.14 eV above the valence-band top and 1.10 eV below the conduction-band bottom. It takes more than one electron at once (negative U), and there the charge −1 lies 0.22 eV higher.", "Counting from the valence-band top, the study from r²SCAN's energies, in HSE06's gap of 5.28 eV on r²SCAN's structure, has (+4/+3) at 1.13 eV; (+3/+2) at 1.20 eV; (+2/+1) at 2.15 eV; (+1/0) at 2.67 eV; (0/−2) at 4.10 eV.", "At a charge of +2, it has 4 O at 2.04 to 2.12 Å, and one O atom has moved 1.1 Å off its site. At a charge of +1, with one unpaired electron and 62% of the atoms' spin on one Pd, it has 6 O at 2.29 to 2.59 Å. At a charge of +4, it has 6 O at 2.06 Å. At a charge of 0, it has 2 O at 2.09 Å, and 2 O atoms have moved 0.9 Å away from it. At a charge of −2, it has 6 O at 2.63 to 3.18 Å and 4 La at 2.66 to 2.89 Å, and 2 O atoms have moved 1.3 Å away from it.", "The defect's own relaxation in HSE06 gained 0.05 eV at +4, 0.03 eV at +3, 0.03 eV at +2, 0.02 eV at +1, 0.02 eV at 0, 0.03 eV at −1 and 0.03 eV at −2.", "At a charge of +1 the defect can capture an electron from the conduction-band bottom, which frees 2.66 eV. The atoms then rearrange, by 22.6 amu^½ Å in mass-weighted distance, and give 1.40 eV to phonons, so the emission peaks at 1.26 eV. Of that relaxation, 0.37 eV is the correction for the cell's size, mostly for the ions' polarisation beyond it. The motion and its forces are only those within the cell. An atom moves by 1.5 Å or more, even to the nearest copy of the final structure. Any error in HSE06's gap passes into these energies. So this capture's relaxation probably includes a step from one well to another, which one pair of parabolas doesn't describe, and no phonon energy, Huang–Rhys factor, barrier or width is given. This isn't the light of a transition within Pd's own d or f shells, which wasn't calculated. This hybrid's light, as it's calculated here, wasn't checked against measurement.", "Where Pd has a partly filled d or f shell, its levels are less sure, since its starting structures and spins come from semilocal functionals, and a hybrid too can misplace such a shell. Much of the conduction-band bottom lies on La, whose 4f levels r²SCAN misplaces, so the defect's levels are less sure than usual.", "HSE06 often makes so wide a gap too narrow, by a few tenths of an eV or, in the widest, by over 2 eV, so levels may lie further from one edge or both than is given, and one just inside the true gap may be missed."], "on DD-RSH-CAM": ["Our DFT code then relaxed the perfect cell and seven of the defect's structures in DD-RSH-CAM, on the same lattice. The perfect cell's atoms moved by up to 0.01 Å, which gained 0.03 eV, and the defect's structures were given the same moves beforehand. The valence-band top and the gap of 6.23 eV are DD-RSH-CAM's by our DFT code for the crystal's own cell, whose atoms were relaxed likewise, but on a k-mesh and with its symmetry kept. That narrowed the gap by 0.07 eV. DD-RSH-CAM's share of exact exchange falls from 100% at short range to 22% at long range, which is the inverse of the crystal's electronic permittivity, and is half way between at 0.3 Å.", "At each structure's end our DFT code searched for a lower electronic state, with the net spin free. The atoms were held in that search, so it can miss a state that is lower only once they have moved. For the states that count it found none more than 0.03 eV lower.", "With r²SCAN, VASP also relaxed the states that are stable or nearly so in a larger supercell, of 120 atoms whose images lie 13.6 Å apart, and corrected them likewise. That changed their energies by −0.29 eV at +4, −0.17 eV at +3, −0.18 eV at +2, −0.06 eV at +1, +0.03 eV at 0, +0.04 eV at −1 and +0.02 eV at −2. DD-RSH-CAM wasn't run in that cell, and its energies at those charges are given the same changes. A still larger cell might move a level by up to as much again, either way. Any other charge takes the change of the nearest one that was repeated.", "As the Fermi level rises through the gap, the defect's charge goes from +4 to +2, then +1, then 0, then −2. (+4/+2) lies 1.48 eV above the valence-band top and 4.75 eV below the conduction-band bottom. It takes more than one electron at once, but there the charge +3 lies 0.08 eV higher, so near that a negative U isn't shown. (+2/+1) lies 2.63 eV above the valence-band top and 3.60 eV below the conduction-band bottom. (+1/0) lies 3.34 eV above the valence-band top and 2.89 eV below the conduction-band bottom. (0/−2) lies 4.85 eV above the valence-band top and 1.38 eV below the conduction-band bottom. It takes more than one electron at once (negative U), and there the charge −1 lies 0.18 eV higher.", "Counting from the valence-band top, the study from r²SCAN's energies, in HSE06's gap of 5.3 eV, has (+4/+3) at 1.13 eV; (+3/+2) at 1.20 eV; (+2/+1) at 2.15 eV; (+1/0) at 2.67 eV; (0/−2) at 4.10 eV. That puts (+4/+3) 4.15 eV, (+3/+2) 4.08 eV, (+2/+1) 3.14 eV, (+1/0) 2.61 eV and (0/−2) 1.18 eV below HSE06's conduction-band bottom.", "At a charge of +2, it has 4 O at 2.02 to 2.10 Å, and one O atom has moved 1.1 Å off its site. At a charge of +1, with one unpaired electron and 65% of the atoms' spin on one Pd, it has 6 O at 2.29 to 2.58 Å. At a charge of +4, it has 6 O at 2.04 Å. At a charge of 0, it has 2 O at 2.09 Å, and 2 O atoms have moved 0.9 Å away from it. At a charge of −2, it has 6 O at 2.63 to 3.16 Å and 4 La at 2.67 to 2.88 Å, and 2 O atoms have moved 1.3 Å away from it.", "The defect's own relaxation in DD-RSH-CAM gained 0.14 eV at +4, 0.08 eV at +3, 0.06 eV at +2, 0.03 eV at +1, 0.03 eV at 0, 0.07 eV at −1 and 0.05 eV at −2.", "At a charge of 0 the defect can capture a hole from the valence-band top, which frees 3.34 eV. The atoms then rearrange, by 22.7 amu^½ Å in mass-weighted distance, and give 1.68 eV to phonons, so the emission peaks at 1.66 eV. Of that relaxation, 0.40 eV is the correction for the cell's size, mostly for the ions' polarisation beyond it. The motion and its forces are only those within the cell. An atom moves by 1.5 Å or more, even to the nearest copy of the final structure. Any error in DD-RSH-CAM's gap passes into these energies. One pair of parabolas doesn't describe so long a move, so the phonons' energy, the Huang–Rhys factor and the barrier can't be trusted. This isn't the light of a transition within Pd's own d or f shells, which wasn't calculated. This hybrid's light, as it's calculated here, wasn't checked against measurement.", "Where Pd has a partly filled d or f shell, its levels are less sure, since its starting structures and spins come from semilocal functionals, and a hybrid too can misplace such a shell. Much of the conduction-band bottom lies on La, whose 4f levels r²SCAN misplaces, so the defect's levels are less sure than usual.", "In our tests on oxides of Zn, Cd or main-group metals, DD-RSH-CAM's gap was usually wider than the measured one, in nine of them by 0.7 eV on average. So this gap may be too wide, and levels may lie nearer one edge or both than is given."]}, "run_times": ["HSE06 single point, with a search for lower states, in our DFT code, 2 runs (60 to 61 atoms): 315 to 485 s each on 8 vCPUs (AMD EPYC, Intel Xeon).", "HSE06 relaxation, with a search for lower states, in our DFT code, 9 runs (60 to 61 atoms): 194 to 1,606 s each on 8 vCPUs (AMD EPYC, Intel Xeon).", "HSE06 band edges of the host in our DFT code (5 atoms): 12 s on 16 vCPUs (AMD EPYC).", "HSE06 relaxation of the host's own cell in our DFT code (5 atoms): 23 s on 8 vCPUs (AMD EPYC).", "HSE06 band edges of the host in our DFT code (5 atoms): 26 s on 8 vCPUs (AMD EPYC).", "DD-RSH-CAM single point, with a search for lower states, in our DFT code, 2 runs (60 to 61 atoms): 382 to 684 s each on 8 vCPUs (AMD EPYC).", "DD-RSH-CAM relaxation, with a search for lower states, in our DFT code, 9 runs (60 to 61 atoms): 399 to 5,218 s each on 8 vCPUs (AMD EPYC, Intel Xeon).", "DD-RSH-CAM band edges of the host in our DFT code (5 atoms): 14 s on 16 vCPUs (AMD EPYC).", "DD-RSH-CAM relaxation of the host's own cell in our DFT code (5 atoms): 40 s on 8 vCPUs (Intel Xeon).", "DD-RSH-CAM band edges of the host in our DFT code (5 atoms): 98 s on 8 vCPUs (Intel Xeon).", "HSE06 single point of a reference in our DFT code (1 atoms): 21 s on 8 vCPUs (AMD EPYC).", "r²SCAN single point, with a search for lower states, in our DFT code, 7 runs (60 to 61 atoms): 42 to 267 s each on 8 vCPUs (AMD EPYC, Intel Xeon).", "r²SCAN single point of a reference in our DFT code (1 atoms): 3 s on 8 vCPUs (AMD EPYC).", "G₀W₀ of the host in our DFT code (5 atoms): 14 s on 16 vCPUs (AMD EPYC).", "G₀W₀ of a doped supercell in our DFT code, 4 runs (61 atoms): 149 to 248 s each on 16 vCPUs (AMD EPYC, Intel Xeon)."]}